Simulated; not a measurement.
{"formula": "Y3Au2Si4", "space_group": "C2/m", "property": "relaxed structure and formation energy", "method": {"name": "r²SCAN", "program": "our DFT code", "known_error": "On alloys and other crystals with few anions or none in our tests, it missed measured formation enthalpies by 0.05 eV per atom and volumes by 1.5% on average. Its competing phases and elements may have used one too. Put on one zero, their energies agreed within 0.13 meV per atom in nine of ten, but about one magnetic run in fifty ended in another state."}, "notes": ["A learned potential took the relaxation's first steps, and DFT finished it. No distortion of lower symmetry was looked for, except any that an order of spins or orbitals brings, so the crystal may be unstable against one.", "The values with spin–orbit coupling rest on a further run, with no atom moved. All the others leave it out. In our tests on six compounds, our DFT code and VASP differed by 0.01 eV per atom on average in the coupling's effect on the formation energy.", "The hull is built from a list of measured and predicted phases of these elements, in the same method. Most of those were relaxed by a learned potential and then loosely by DFT, which in a few left the potential's cell as it was.", "In our tests the cohesive energies of 22 transition metals missed by 0.4 eV per atom on average, and a compound carries its elements' errors in proportion.", "The states at the Fermi level are averaged over about 0.1 eV.", "A label such as Y1 counts that element's sites, in the structure's order.", "The formation energy is relative to hcp Y (ferromagnetic in r²SCAN, unlike the real metal; the moments lower that metal by about 40 meV per Y atom), fcc Au and diamond Si.", "Our list of phases has no other structure of this formula, so none was compared."], "structure": {"cell": {"a": 10.805, "b": 4.189, "c": 8.185, "beta": 101.46}, "sites": [["Y", "2a", 0, 0, 0], ["Y", "4i", 0.3357, 0, 0.3288], ["Au", "4i", 0.3883, 0, 0.7205], ["Si", "4i", 0.0545, 0, 0.3912], ["Si", "4i", 0.2765, 0, 0.9466]], "relaxed_in": "r²SCAN", "before_relaxation": {"source": "a calculated one from the Open Quantum Materials Database", "space_group": "C2/m", "cell": {"a": 10.802, "b": 4.218, "c": 8.214, "beta": 102.34}, "sites": [["Y", "2a", 0, 0, 0], ["Y", "4i", 0.3372, 0, 0.3271], ["Au", "4i", 0.3859, 0, 0.7191], ["Si", "4i", 0.055, 0, 0.392], ["Si", "4i", 0.2761, 0, 0.9475]]}}, "values": {"formation_energy_eV_per_atom": -0.88, "energy_above_hull_meV_per_atom": 0, "cohesive_energy_eV_per_atom": 5.09, "band_gap_eV": 0.0, "states_at_fermi_level_per_eV_per_atom": 0.37, "unenhanced_sommerfeld_coefficient_mJ_per_K2_per_mol_of_atoms": 0.88, "density_g_per_cm3": 7.07, "volume_Å3_per_atom": 20.17, "magnetic_order": "none", "formation_energy_with_spin_orbit_eV_per_atom": -0.904, "band_gap_with_spin_orbit_eV": 0.0, "states_at_fermi_level_with_spin_orbit_per_eV_per_atom": 0.37, "dimensions_of_bonding": 3, "is_polar": false, "nearest_neighbours_Å": {"Si–Si": 2.32, "Au–Si": 2.4, "Y–Si": 3.07}, "neighbours": {"Y1": "8 Si (2 at 3.10, 2 at 3.14 and 4 at 3.16 Å) and 4 Au at 3.16 Å", "Y2": "8 Si at 3.07 to 3.18 Å and 4 Au (1 at 3.09, 1 at 3.14 and 2 at 3.17 Å)", "Au": "3 Si (1 at 2.40 and 2 at 2.41 Å) and 6 Y at 3.09 to 3.17 Å", "Si1": "1 Si at 2.32 Å, 2 Au at 2.41 Å and 6 Y at 3.12 to 3.18 Å", "Si2": "2 Si at 2.38 Å, 1 Au at 2.40 Å and 6 Y at 3.07 to 3.16 Å"}, "lowest_mixture_of_other_formulas": [{"formula": "Y2AuSi3", "space_group": "Fmmm", "share_of_atoms": 0.667, "formation_energy_eV_per_atom": -0.846, "structure_is_from": "OQMD"}, {"formula": "YAuSi", "space_group": "P6_3mc", "share_of_atoms": 0.333, "formation_energy_eV_per_atom": -0.918, "structure_is_from": "the Materials Project"}], "energy_above_that_mixture_meV_per_atom": -10}, "notes_on_the_results": {"notes": ["The relaxed crystal is itself among the listed phases, one from OQMD.", "No lower state came from starting with parallel or opposed spins."]}, "run_times": {"relaxation_and_ground_state": ["The learned potential PET-MAD, first guess at the structure, which DFT may not use (9 atoms): 14 s on 4 vCPUs (AMD EPYC).", "Our DFT code, r²SCAN single point, 4 runs (9 atoms): from 13 s (200 k-points, light settings) to 15 s (240 k-points, light settings) on 4 vCPUs (AMD EPYC), summing to 56 s.", "Our DFT code, r²SCAN single point, 9 runs: from 7 s (9 atoms, 200 k-points, spin-polarised, light settings) to 20 s (18 atoms, 120 k-points, spin-polarised, light settings) on 16 vCPUs (AMD EPYC), summing to 1.8 min.", "Our DFT code, r²SCAN relaxation, 2 runs (9 atoms): 10 s (200 k-points, 5 steps) and 15 s (480 k-points, 4 steps) on 16 vCPUs (AMD EPYC).", "Our DFT code, r²SCAN single point with band energies (9 atoms, 240 k-points, bands at 353 k-points): 17 s on 16 vCPUs (AMD EPYC).", "Our DFT code, r²SCAN single point with density of states (9 atoms, 98 k-points, 784-point k-mesh for the density of states): 9 s on 16 vCPUs (AMD EPYC).", "Our DFT code, r²SCAN+SOC single point with density of states (9 atoms, 98 k-points, 784-point k-mesh for the density of states): 35 s on 16 vCPUs (AMD EPYC).", "Together these used 56 vCPU-minutes."]}}